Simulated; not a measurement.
{"formula": "Cu2CdGeTe2Se2", "space_group": "Fmm2", "property": "point defect", "of": {"defect": "N on Se's site"}, "method": {"name": "r²SCAN+rVV10 supercell at one k-point, searched from several starting structures in PBEsol, corrected for its size, and set against HSE06's band edges", "program": "VASP 6.6.1, with our DFT code for the band edges and the permittivity, and pydefect 0.10.1 for the correction", "known_error": "Twenty-four acceptors' levels were 0.26 eV from measured ones on average, and mostly too deep; formation energies were 0.5 eV off for Schottky and Frenkel pairs, nearly all in halides, and a like calculation of neutral oxygen vacancies was 0.8 eV off; those tests had no host whose gap r²SCAN closes."}, "notes": ["Charges from +1 to −1 were calculated, in a supercell of 48 atoms whose images lie 11.0 Å apart. There, at one mean-value k-point, away from Γ, VASP relaxed eight defect structures with PBEsol, and then, with r²SCAN+rVV10, the best at each charge that the defect held. A relaxation stops, often at its first step in the second functional, once it is predicted to gain under 4 meV more in the first or 8 meV in the second, and that gain is counted. One that runs out of steps may have up to 50 meV left. The size correction (after Kumagai and Oba) uses a static permittivity of 12.8 to 13.6 by axis, from our DFT code's perturbation theory with r²SCAN. That functional gives this crystal a direct gap of only 0.06 eV, so the permittivity is a rough one, from a coarse k-mesh that avoids the points of high symmetry.", "N₂ is taken as no richer than at 1000 K and 1 bar, and all else is at 0 K.", "The remaining notes are on the crystal's structure and ground state.", "r²SCAN+rVV10 puts Cu's and Ag's filled d levels too high, so such a compound's gap is typically 0.6 to 1.1 eV too narrow, and can close."], "caution": "Some of these results are doubtful; see the notes after them.", "values": {"host_band_gap_eV": 0.61, "stable_charges": [0, -1], "transition_levels": [{"charges": "0/-1", "above_valence_band_eV": 0.03, "below_conduction_band_eV": 0.58, "kind": "shallow acceptor"}], "formation_energy_with_fermi_level_at_valence_band_top_eV": {"0": 2.9, "-1": 2.93}, "formation_energy_with_fermi_level_in_mid_gap_eV": 2.63, "growth_for_these_energies": {"favours_the_defect": "most", "chemical_potentials_from_elements_at_0_K_eV": {"N": -1.03, "Se": -0.51}, "in_equilibrium_with": ["the phases into which the crystal would decompose, in its place", "elemental Ge", "N₂ gas at 1000 K and 1 bar", "solid GeTe from Alexandria", "solid Cu₅Ge₂Se₇ (structure by analogy)", "solid Cu₃GeTe₄ (structure by analogy)"]}}, "structure": {"cell": {"a": 8.407, "b": 8.452, "c": 11.439}, "sites": [["Cu", "8b", 0.25, 0.25, 0], ["Cd", "4a", 0, 0, 0.2255], ["Ge", "4a", 0, 0, 0.732], ["Te", "8c", 0, 0.2381, 0.8752], ["Se", "8d", 0.2285, 0, 0.6016]], "relaxed_in": "r²SCAN+rVV10", "starting_structure": "a calculated one from the Open Quantum Materials Database"}, "ground_state": {"method": "r²SCAN+rVV10", "program": "our DFT code", "energy_above_hull_meV_per_atom": 30, "magnetic_order": "none"}, "notes_on_the_results": {"notes": ["Aligned by the mean electrostatic potential, HSE06's valence-band top lies 0.42 eV below r²SCAN+rVV10's, and its conduction-band bottom 0.14 eV above r²SCAN+rVV10's, whose gap is 0.05 eV with the supercell's settings. Since its bands meet or nearly do, r²SCAN+rVV10's edges needn't be the same states as HSE06's, so whatever rests on them is rough. Spin–orbit coupling is left out, and may narrow that gap by up to a few tenths of an eV. Unless it is said below, a deep level stays put while those edges move, so its depth changes by that edge's shift.", "The level (0/−1) is shallow: no deeper state of its hole was found by a search that began in PBEsol, and a hydrogen-like model with a calculated band mass of 0.39 free-electron masses binds it by roughly 0.03 eV.", "At a charge of −1, it has 1 Ge at 1.85 Å, 2 Cu at 1.95 Å and 1 Cd at 2.26 Å, where Se had 2 Cu at 2.42 Å, 1 Ge at 2.43 Å and 1 Cd at 2.69 Å.", "These energies put the crystal 30 meV per atom above its competing phases of other formulas, which is within the functional's error, so it is taken as level with them, which narrows the chemical potentials' range or fixes them.", "With so narrow a gap in r²SCAN the bands are far from parabolic, so the band mass is rough, and so is a shallow level's depth. Only the nearest neighbours are listed, so longer bonds may be left out."]}, "run_times": {"this_property": ["Our DFT code, r²SCAN single point, 2 runs (8 atoms): 12 s (4×4×4 k-mesh) and 37 s (432 k-points) on 4 vCPUs (AMD EPYC).", "Our DFT code, r²SCAN single point with band energies (8 atoms, 245 k-points, bands at 183 k-points): 16 s on 16 vCPUs (AMD EPYC).", "Our DFT code, r²SCAN single point with band energies, 3 runs (8 atoms): from 17 s (5×5×5 k-mesh, bands at 4 k-points) to 25 s (245 k-points, bands at 4 k-points) on 4 vCPUs (AMD EPYC), summing to 64 s.", "Our DFT code, HSE06 single point with band energies, 2 runs (8 atoms, 75 k-points): 90 s (bands at 4 k-points) and 1.7 min (bands at 3 k-points) on 16 vCPUs (AMD EPYC).", "Our DFT code, HSE06 single point (8 atoms, 75 k-points): 66 s on 16 vCPUs (AMD EPYC).", "Our DFT code, r²SCAN DFPT permittivity and Born charges with their ground state (8 atoms, 45 k-points): 14 min on 4 vCPUs (AMD EPYC).", "Our DFT code, r²SCAN DFPT Γ-point phonons with their ground state (8 atoms, 45 k-points): 14 min on 16 vCPUs (AMD EPYC).", "pydefect, finite-size charge corrections, 7 runs: 2 to 3 s each on 4 vCPUs, summing to 15 s.", "Its runs, timed or not, include those on the perfect crystal, and any on an element, but not those behind its hull of competing phases."]}}